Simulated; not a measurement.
{"formula": "Fe14RuIr", "space_group": "Cmmm", "property": "magnetic ground state among collinear orders", "method": {"name": "r²SCAN", "program": "dft", "known_error": "On metals of V to Ni other than oxides and halides in our tests, it told rightly whether a magnet has a net moment or is an antiferromagnet in 82 of 96, made strong magnets' net moments 14% too large on average, and gave moments to 13 of 22 that have no magnetic order. Its competing phases and elements may have used any of our builds. Put on one zero, their energies agreed within 0.13 meV per atom in nine of ten, but about one magnetic run in fifty ended in another state."}, "notes": ["The moments are spins alone, and a site's is that within a sphere whose radius is about 0.4 of its atom's shortest bond.", "A label such as Fe1 counts that element's sites, in the structure's order.", "The values with spin–orbit coupling rest on a further run, with no atom moved and the spins started along c. All the others leave it out.", "Moments that are too large can reverse the polarisation's sign, as they do in iron.", "r²SCAN puts the magnetic metals Cr, Fe and Co too low in energy beside many of their compounds, so one that has been made can seem unstable, most of all where that element is among its competing phases.", "In our tests r²SCAN made most magnetic metals' net moments too large, a few by over half. A weak moment can be several times too large, and even a large one may not be real.", "The magnetic orders were compared without spin–orbit coupling, which is strong on Ru, and can change which is lowest."], "caution": "Some of these results are doubtful; see the notes after them.", "values": {"magnetic_order": "ferromagnetic", "kind_of_order_is_decided_in_this_method": true, "net_moment_μB_per_formula_unit": 39.57, "magnetisation_T": 2.37, "site_moments_μB": {"Fe1": 2.79, "Fe2": 2.77, "Fe3": 2.86, "Fe4": 2.94, "Fe5": 2.86, "Fe6": 2.88, "Ru": 0.79, "Ir": 0.64}, "spin_polarisation_at_fermi_level_percent": -38, "with_spin_orbit": {"sizes_of_spin_moments_μB": {"Fe": {"from": 2.75, "to": 2.91}, "Ru": 0.74, "Ir": 0.61}, "net_spin_moment_μB_per_formula_unit": 39.11}, "without_it_on_the_same_k_points": {"sizes_of_spin_moments_μB": {"Fe": {"from": 2.75, "to": 2.92}, "Ru": 0.74, "Ir": 0.63}, "net_spin_moment_μB_per_formula_unit": 39.18}, "list_of_orders": [{"order": "parallel spins", "energy_meV_per_magnetic_atom": 0}, {"order": "spins opposed in none of the Fe2–Fe6 pairs at 2.45 Å, none of the Fe1–Fe6 pairs at 2.46 Å and half of the Fe4–Fe5 pairs at 2.53 Å", "energy_meV_per_magnetic_atom": 56}, {"order": "parallel spins on Fe2, Fe3, Fe4, Fe5 and Fe6 with Fe1 opposed", "energy_meV_per_magnetic_atom": 96}, {"order": "spins opposed in all of the Fe2–Fe6 pairs at 2.45 Å, none of the Fe1–Fe6 pairs at 2.46 Å and half of the Fe4–Fe5 pairs at 2.53 Å", "energy_meV_per_magnetic_atom": 168}]}, "structure": {"cell": {"a": 5.807, "b": 8.238, "c": 8.143}, "sites": [["Fe", "2a", 0, 0, 0], ["Fe", "2b", 0.5, 0, 0], ["Fe", "4e", 0.25, 0.25, 0], ["Fe", "4f", 0.25, 0.25, 0.5], ["Fe", "8n", 0, 0.2494, 0.246], ["Fe", "8o", 0.2519, 0, 0.2432], ["Ru", "2c", 0.5, 0, 0.5], ["Ir", "2d", 0, 0, 0.5]], "relaxed_in": "r²SCAN", "starting_structure": "a calculated one from the Alexandria database"}, "ground_state": {"method": "r²SCAN", "program": "dft", "energy_above_hull_meV_per_atom": 8}, "notes_on_the_results": {"notes": ["By their coarse meshes of k-points, the list's energies can be several meV off.", "The polarisation is averaged over about 0.1 eV, and is negative since it favours the minority spin.", "This is the lowest state found from 41 collinear starts. The list's distances and energies, per Fe, are from rougher runs with fewer k-points, on the structure relaxed from parallel spins. With the two compared states relaxed and with the full k-points, the best other state of short period (spins opposed in none of the Fe2–Fe6 pairs at 2.45 Å, none of Fe1–Fe6 at 2.46 Å and all of Fe4–Fe5 at 2.53 Å) lies 110 meV per Fe higher. An order that turns over less often, as with two layers up and two down, or unevenly, as with one spin in four, lies closer to parallel spins, at +53 meV per Fe with the full k-points, but isn't counted as the best other state. The list leaves out further states, from +97 up."]}}